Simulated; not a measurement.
{"subject": "A step of wet etching: the Sn–O bond of Sn(OH)–OSnOH, attacked in water by H₂O₂, keeping its O–O bond, with 3 further water molecules", "context": "The cluster is a free molecule that stands for one site of SnO, with no lattice to hold it. A metal starts with at most four neighbours here, fewer than it has in many solids, and so may react far more easily than its film. Its levels include its uptake of water, which is taken to be fast, so they aren't like for like with a nonmetal's. It can take up only the case's own few waters, which it shares with any second metal, so it may still have too few. The etchant is met in peroxide baths. Clusters and etchants are crossed systematically, so this needn't be a workable etch, and one step's rate isn't a film's etch rate.", "cluster_smiles": "[OH][Sn][O:2][Sn:1][OH]", "etchant_smiles": "[OH:3]O", "numbered_atoms": "1 is the centre, 2 leaves it, and 3 or an atom like it attacks. Protons on N, O, S and halogens are free to move, so the names are of the starting forms.", "total_charge": 0, "method": {"search": "A learned potential (OrbMol-v2), with a correction for the solvent that we fitted to DFT, searched at random for the complexes, intermediates and saddles, with protons passing directly or by way of the other molecules. It kept only paths on which the named etchant breaks the named bond, though a water may bind the centre too, and which leave the cluster's other bonds whole. So an attack by another of the molecules, on another bond or on a capping group may be faster. It also left out structures with a further bridge to a metal, which can be much lower. Most of that search ran on a quicker network that we taught to copy the potential, which then refined the lowest. A second search tried more of the waters on each metal, and other ways of sharing them and their protons, at the minima and saddles of the likelier paths, and a third did so again at those that then seemed to decide the barrier. DFT converged those that seemed clearly lower, and ωB97M-V chose among them. B3LYP-D4 binds each of a metal's ligands about 10 kJ/mol more weakly than ωB97M-V. That, and its liking for H₃O⁺, were then allowed for in choosing those forms, the paths and the side wells. All structures are closed shells, so no path by way of radicals, or of the solid's own electrons and holes, was searched.", "structures_and_vibrations": "B3LYP-D4 in PySCF, in a C-PCM continuum of water with SMD's radii (but at least 2 Å for metals), then converged the lowest candidates, followed each saddle downhill to both its ends by relaxations in short steps, and gave the vibrations, by differences of its forces. Its basis is def2-SVP on H to F, and def2-TZVP on heavier atoms without the main groups' f functions, with diffuse functions on N, chalcogens and halogens. Every structure, vibration and energy here is from DFT or beyond. ", "energies": "Final energies are single points by PySCF, in the def2-TZVPD basis with density fitting, in SMD's continuum of water at 25 °C, with SMD18's radii for Br and I and at least 2 Å for each metal. Elements past Kr have def2's scalar-relativistic core potentials, and there is no other relativity, no spin–orbit coupling and no counterpoise correction. The second continuum is C-PCM, with 1.2 times the van der Waals radii (1.32 Å for H, and at least 2.4 Å for metals) and no surface tensions. The values in a vacuum are on the same structures. There most ions with two or more negative charges don't bind their last electrons, which only the basis holds in. CCSD(T) is a composite estimate of its basis limit in a vacuum, with ωB97M-V's solvation energy added: Hartree–Fock in quadruple zeta, MP2's correlation extrapolated from triple and quadruple zeta (both by PySCF), and Psi4's DLPNO-CCSD(T) less its local MP2 in triple zeta, with its normal cut-offs, but for a tight one on pairs and looser ones on triples. The bases are jun-cc-pV(n+d)Z for H, B to F and Al to Cl, cc-pwCVnZ for the d block, and aug-cc-pwCVnZ less its highest diffuse shell for the heavier p block, with core potentials from Cu on. The d block's outer cores and the heavier p block's d shells are correlated, and other cores are frozen. On 14 small reactions of ours, the local approximation was 0.014 eV (0.6% of their mean size) from canonical CCSD(T) on average, and at most 0.04 eV (3%), and bound every complex a little too weakly.", "charges_and_bond_orders": "Charges, Wiberg's bond orders (both in intrinsic atomic orbitals) and frontier levels are ωB97M-V's in SMD. Atoms are numbered by their lines in that point's own structure, and angles are in degrees.", "free_energies": "A free energy adds to each method's energy the zero-point and thermal terms of a rigid rotor and harmonic oscillator, with Grimme's free-rotor entropy for soft modes, at 1 mol/L. Each state is the lowest arrangement that was found for it, with no symmetry number or entropy of conformers, so values are for one bond. Changes of conformer and of hydrogen bonds, the moves of protons away from an intermediate's centre or within the reactants' and products' complexes, and a metal's uptake of water are all taken to be fast.", "barriers_and_rates": "The barrier is the largest rise in free energy along the path, from the separate reactants, their complex, or any intermediate that is reached before that rise's top. B3LYP-D4, with estimated thermal terms, judges which minima off the path are so reached. But where such a minimum seemed deep enough to raise the barrier, and its way in lay within about 30 kJ/mol of that top, ωB97M-V at 25 °C settles it for all methods. Every method's barrier is along the path that is lowest by ωB97M-V, which needn't be its own lowest. Rates are Eyring's, with no tunnelling or recrossing. The continuum is that of pure water at 25 °C at every temperature, which is a rough stand-in for a hot or concentrated bath, and its own entropy is counted in the energy. Bringing molecules together costs a gas's entropy here, so a barrier from the separate reactants probably grows too fast with temperature, by roughly 15 kJ/mol in 100 K, and these rates give no reliable activation energy."}, "known_errors": "These calculations missed their check against measurements, in every method. On 31 measured rates of molecules in water, ωB97M-V's barriers are 13 kJ/mol (17%) off on average, which is over a hundredfold in rate. It orders 49 of 53 clearly different pairs of molecules' rates rightly, but its differences are about as far off as the measured ones are large. Against 19 etch rates of Si, Ge and their compounds, each taken as one site's barrier, it's 27 kJ/mol (30%) off, and orders only 16 of 21 clear pairs rightly, so it doesn't predict selectivities. Its 22 activation energies are 30 kJ/mol (51%) too low on average. No molecule tested an oxidation, fluoride's attack on Si, or any bond of Si or Ge but Si–O, and nothing tested HfO₂, ZrO₂, a low-k film or any III–V compound but AlN. For metals, ωB97M-V's barriers are 15 kJ/mol (29%) too low on average for eight exchanges on dissolved Al and Ga. Against nine etch rates of metals' oxides they are 44 (54%) too low, and order only 8 of 14 clear pairs rightly. In our own tests, three new searches in place of the one, with an earlier and less thorough way of following them up, moved 102 barriers by 4 kJ/mol (6%) on average, 13 of them by over 10, and by at most 26. Converging and vibrating the structures again in a triple-zeta basis on every atom moved 21 smaller cases' barriers by 1.2 kJ/mol (1.4%) on average, and by at most 4. The forces leave out the grid's response. Adding it, on a finer grid, moved 34 structures' free energies by 0.3 kJ/mol on average (0.4% of a typical barrier), and by at most 3.", "separate_reactants": {"about": "The zero of every level is the cluster alone at 1 mol/L, and the etchant together with its waters at 1 mol/L, each in the continuum. Its metal has taken up no more water there, so the other levels include any that it then binds.", "cluster": {"centre": "Sn4", "centre's_charge": 1.14, "centre's_neighbours": [{"atoms": "Sn4–O3", "group": "O(Sn), which leaves", "length_ang": 2.017, "bond_order": 0.79, "charge": -1.06, "hydrogen_bonds_accepted": 0}, {"atoms": "Sn4–O5", "group": "OH", "length_ang": 2.084, "bond_order": 0.65, "charge": -0.94, "hydrogen_bonds_accepted": 1, "angle_from_the_leaving_atom": 92}], "highest_filled_eV": -8.803, "lowest_empty_eV": 0.065}, "etchant_with_its_waters": {"molecules": "H₂O₂ + 3 H₂O", "highest_filled_eV": -10.452}}, "mechanism": "binding first: the metal takes a new group, beside its waters or in place of one, and the bond breaks afterwards", "lowest_path_found": [{"point": "the reactants' complex", "molecules": "Sn₂H₆O₅ + H₂O₂ + H₂O", "free_energy_at_25_C_kJ_per_mol": {"ωB97M-V": -77.4, "PBE0-D3(BJ)": -80.2, "r²SCAN-D4": -94.3, "LC-ωPBE-D3(BJ)": -80.5, "ωB97M-V in C-PCM": -90.1}, "energy_without_thermal_terms_by_ωB97M-V_kJ_per_mol": -143.1, "centre": "Sn4", "centre's_charge": 1.13, "centre's_neighbours": [{"atoms": "Sn4–O3", "group": "OH(Sn), which leaves", "length_ang": 2.181, "bond_order": 0.47, "charge": -0.86, "hydrogen_bonds_accepted": 0}, {"atoms": "Sn4–O5", "group": "OH", "length_ang": 2.12, "bond_order": 0.57, "charge": -0.88, "hydrogen_bonds_accepted": 2, "angle_from_the_leaving_atom": 90}, {"atoms": "Sn4–O10", "group": "OH₂", "length_ang": 2.241, "bond_order": 0.41, "charge": -0.76, "hydrogen_bonds_accepted": 0, "angle_from_the_leaving_atom": 85}]}, {"point": "saddle 1", "what": "Between the two ends of its descents, Sn4–O6 forms, Sn4–O8 breaks and H13 moves from O6 to O1.", "unstable_mode_per_cm": "635i", "that_mode_mostly_changes": ["O6–H13", "O1–H13"], "free_energy_at_25_C_kJ_per_mol": {"ωB97M-V": -59.4, "PBE0-D3(BJ)": -57.2, "r²SCAN-D4": -76.5, "LC-ωPBE-D3(BJ)": -61.3, "ωB97M-V in C-PCM": -77.8}, "energy_without_thermal_terms_by_ωB97M-V_kJ_per_mol": -103.9, "centre": "Sn4", "centre's_charge": 1.09, "centre's_neighbours": [{"atoms": "Sn4–O3", "group": "OH(Sn), which leaves", "length_ang": 2.208, "bond_order": 0.45, "charge": -0.86, "hydrogen_bonds_accepted": 0}, {"atoms": "Sn4–O6", "group": "O(O)", "length_ang": 2.478, "bond_order": 0.26, "charge": -0.45, "hydrogen_bonds_accepted": 2, "angle_from_the_leaving_atom": 78}, {"atoms": "Sn4–O8", "group": "OH₂", "length_ang": 2.639, "bond_order": 0.19, "charge": -0.77, "hydrogen_bonds_accepted": 0, "angle_from_the_leaving_atom": 72}, {"atoms": "Sn4–O10", "group": "OH", "length_ang": 2.111, "bond_order": 0.6, "charge": -0.95, "hydrogen_bonds_accepted": 1, "angle_from_the_leaving_atom": 99}], "other_changing_bonds": [{"atoms": "O1–H13", "length_ang": 1.205, "bond_order": 0.43}, {"atoms": "O6–H13", "length_ang": 1.215, "bond_order": 0.41}]}, {"point": "intermediate 1", "what": "an intermediate with the bond whole, and a new group other than water on the metal", "molecules": "Sn₂H₆O₆ + 2 H₂O", "free_energy_at_25_C_kJ_per_mol": {"ωB97M-V": -78.4, "PBE0-D3(BJ)": -79.3, "r²SCAN-D4": -95.7, "LC-ωPBE-D3(BJ)": -79.4, "ωB97M-V in C-PCM": -95.4}, "energy_without_thermal_terms_by_ωB97M-V_kJ_per_mol": -143.7, "centre": "Sn4", "centre's_charge": 1.08, "centre's_neighbours": [{"atoms": "Sn4–O3", "group": "OH(Sn), which leaves", "length_ang": 2.22, "bond_order": 0.45, "charge": -0.87, "hydrogen_bonds_accepted": 0}, {"atoms": "Sn4–O5", "group": "OH", "length_ang": 2.137, "bond_order": 0.55, "charge": -0.89, "hydrogen_bonds_accepted": 2, "angle_from_the_leaving_atom": 84}, {"atoms": "Sn4–O6", "group": "O(O)", "length_ang": 2.176, "bond_order": 0.48, "charge": -0.56, "hydrogen_bonds_accepted": 1, "angle_from_the_leaving_atom": 90}]}, {"point": "saddle 2", "what": "Between the two ends of its descents, Sn4–O8 forms and H13 moves from O1 to O6.", "unstable_mode_per_cm": "541i", "that_mode_mostly_changes": ["O1–H13", "O6–H13"], "free_energy_at_25_C_kJ_per_mol": {"ωB97M-V": -71.2, "PBE0-D3(BJ)": -70.5, "r²SCAN-D4": -89.3, "LC-ωPBE-D3(BJ)": -73.6, "ωB97M-V in C-PCM": -91.3}, "energy_without_thermal_terms_by_ωB97M-V_kJ_per_mol": -116.4, "note": "By ωB97M-V, with the thermal terms, it lies under a neighbouring minimum, and so is no barrier from that side.", "centre": "Sn4", "centre's_charge": 1.08, "centre's_neighbours": [{"atoms": "Sn4–O3", "group": "OH(Sn), which leaves", "length_ang": 2.218, "bond_order": 0.43, "charge": -0.86, "hydrogen_bonds_accepted": 0}, {"atoms": "Sn4–O5", "group": "OH", "length_ang": 2.116, "bond_order": 0.58, "charge": -0.92, "hydrogen_bonds_accepted": 1, "angle_from_the_leaving_atom": 91}, {"atoms": "Sn4–O6", "group": "OH(O)", "length_ang": 2.334, "bond_order": 0.34, "charge": -0.47, "hydrogen_bonds_accepted": 0, "angle_from_the_leaving_atom": 83}, {"atoms": "Sn4–O8", "group": "OH₂", "length_ang": 2.732, "bond_order": 0.16, "charge": -0.78, "hydrogen_bonds_accepted": 0, "angle_from_the_leaving_atom": 73}], "other_changing_bonds": [{"atoms": "O1–H13", "length_ang": 1.239, "bond_order": 0.4}, {"atoms": "O6–H13", "length_ang": 1.179, "bond_order": 0.45}]}, {"point": "intermediate 2", "what": "an intermediate with the bond whole, and a new group other than water on the metal", "molecules": "Sn₂H₆O₆ + 2 H₂O", "free_energy_at_25_C_kJ_per_mol": {"ωB97M-V": -67.7, "PBE0-D3(BJ)": -69.1, "r²SCAN-D4": -85.6, "LC-ωPBE-D3(BJ)": -69.8, "ωB97M-V in C-PCM": -85.3}, "energy_without_thermal_terms_by_ωB97M-V_kJ_per_mol": -130.2, "centre": "Sn4", "centre's_charge": 1.12, "centre's_neighbours": [{"atoms": "Sn4–O3", "group": "OH(Sn), which leaves", "length_ang": 2.167, "bond_order": 0.5, "charge": -0.87, "hydrogen_bonds_accepted": 0}, {"atoms": "Sn4–O5", "group": "OH", "length_ang": 2.09, "bond_order": 0.62, "charge": -0.93, "hydrogen_bonds_accepted": 1, "angle_from_the_leaving_atom": 88}, {"atoms": "Sn4–O6", "group": "OH(O)", "length_ang": 2.359, "bond_order": 0.32, "charge": -0.42, "hydrogen_bonds_accepted": 0, "angle_from_the_leaving_atom": 87}]}, {"point": "saddle 3", "what": "Between the two ends of its descents, Sn4–O3 breaks and H18 moves from O7 to O9.", "unstable_mode_per_cm": "43i", "that_mode_mostly_changes": ["O3–Sn4"], "free_energy_at_25_C_kJ_per_mol": {"ωB97M-V": -40.3, "PBE0-D3(BJ)": -43.2, "r²SCAN-D4": -63.6, "LC-ωPBE-D3(BJ)": -42.1, "ωB97M-V in C-PCM": -57.9}, "energy_without_thermal_terms_by_ωB97M-V_kJ_per_mol": -103.2, "centre": "Sn4", "centre's_charge": 1.14, "centre's_neighbours": [{"atoms": "Sn4–O3", "group": "OH(Sn), which leaves", "length_ang": 3.161, "bond_order": 0.08, "charge": -0.89, "hydrogen_bonds_accepted": 1}, {"atoms": "Sn4–O5", "group": "OH", "length_ang": 2.102, "bond_order": 0.61, "charge": -0.95, "hydrogen_bonds_accepted": 1, "angle_from_the_leaving_atom": 133}, {"atoms": "Sn4–O7", "group": "OH(O)", "length_ang": 2.341, "bond_order": 0.33, "charge": -0.42, "hydrogen_bonds_accepted": 0, "angle_from_the_leaving_atom": 61}, {"atoms": "Sn4–O10", "group": "OH₂", "length_ang": 2.237, "bond_order": 0.43, "charge": -0.75, "hydrogen_bonds_accepted": 0, "angle_from_the_leaving_atom": 77}], "other_changing_bonds": [{"atoms": "O7–H18", "length_ang": 1.076, "bond_order": 0.57}, {"atoms": "O9–H18", "length_ang": 1.405, "bond_order": 0.27}]}, {"point": "the products' complex", "molecules": "SnH₄O₄ + SnH₄O₃ + H₂O", "free_energy_at_25_C_kJ_per_mol": {"ωB97M-V": -69.5, "PBE0-D3(BJ)": -72.6, "r²SCAN-D4": -89.1, "LC-ωPBE-D3(BJ)": -72.9, "ωB97M-V in C-PCM": -89.0}, "energy_without_thermal_terms_by_ωB97M-V_kJ_per_mol": -125.1, "centre": "Sn4", "centre's_charge": 1.11, "centre's_neighbours": [{"atoms": "Sn4–O3", "group": "OH(Sn), which leaves", "length_ang": 4.224, "bond_order": 0, "charge": -0.89, "hydrogen_bonds_accepted": 1}, {"atoms": "Sn4–O5", "group": "OH", "length_ang": 2.1, "bond_order": 0.6, "charge": -0.92, "hydrogen_bonds_accepted": 1}, {"atoms": "Sn4–O6", "group": "O(O)", "length_ang": 2.151, "bond_order": 0.5, "charge": -0.56, "hydrogen_bonds_accepted": 1}, {"atoms": "Sn4–O10", "group": "OH₂", "length_ang": 2.28, "bond_order": 0.37, "charge": -0.75, "hydrogen_bonds_accepted": 0}]}], "barrier": {"at_25_C_kJ_per_mol": {"ωB97M-V": 38.1, "PBE0-D3(BJ)": 37.0, "r²SCAN-D4": 32.1, "LC-ωPBE-D3(BJ)": 38.4, "ωB97M-V in C-PCM": 37.5}, "range_over_the_methods_kJ_per_mol": 6.3, "that_range_as_percent_of_ωB97M-V's_barrier": 17, "by_ωB97M-V_it_runs": "from intermediate 1 to saddle 3", "its_parts_by_ωB97M-V_kJ_per_mol": {"energy_in_a_vacuum": 29.4, "the_continuum": 11.1, "zero_point_energy": -6.2, "thermal_enthalpy": -3.8, "minus_T_times_entropy": 7.6}, "the_same_rise_by_the_structures'_B3LYP-D4_kJ_per_mol": 41.2}, "rates": [{"celsius": 25, "barrier_by_ωB97M-V_kJ_per_mol": 38.1, "log10_of_the_rate_per_second_with_1_mol_per_L_of_etchant": {"ωB97M-V": 6.1, "PBE0-D3(BJ)": 6.3, "r²SCAN-D4": 7.2, "LC-ωPBE-D3(BJ)": 6.1, "ωB97M-V in C-PCM": 6.2}}, {"celsius": 80, "barrier_by_ωB97M-V_kJ_per_mol": 39.3, "log10_of_the_rate_per_second_with_1_mol_per_L_of_etchant": {"ωB97M-V": 7.1, "PBE0-D3(BJ)": 7.3, "r²SCAN-D4": 7.9, "LC-ωPBE-D3(BJ)": 7.1, "ωB97M-V in C-PCM": 7.2}}], "another_path": {"mechanism": "direct: no adduct of the new group was found to lie on the path", "points": ["the reactants' complex", {"point": "saddle 4", "what": "Between the two ends of its descents, Sn4–O7 forms, Sn4–O3 breaks and H18 moves from O7 to O9.", "unstable_mode_per_cm": "34i", "that_mode_mostly_changes": ["O3–Sn4", "Sn4–O7"], "free_energy_at_25_C_kJ_per_mol": {"ωB97M-V": -35.9, "PBE0-D3(BJ)": -36.5, "r²SCAN-D4": -56.4, "LC-ωPBE-D3(BJ)": -35.9, "ωB97M-V in C-PCM": -59.9}, "energy_without_thermal_terms_by_ωB97M-V_kJ_per_mol": -97.1, "centre": "Sn4", "centre's_charge": 1.12, "centre's_neighbours": [{"atoms": "Sn4–O3", "group": "OH(Sn), which leaves", "length_ang": 2.556, "bond_order": 0.24, "charge": -0.87, "hydrogen_bonds_accepted": 1}, {"atoms": "Sn4–O5", "group": "OH", "length_ang": 2.139, "bond_order": 0.56, "charge": -0.94, "hydrogen_bonds_accepted": 1, "angle_from_the_leaving_atom": 132}, {"atoms": "Sn4–O7", "group": "OH(O)", "length_ang": 2.473, "bond_order": 0.26, "charge": -0.42, "hydrogen_bonds_accepted": 0, "angle_from_the_leaving_atom": 67}, {"atoms": "Sn4–O10", "group": "OH₂", "length_ang": 2.263, "bond_order": 0.41, "charge": -0.76, "hydrogen_bonds_accepted": 0, "angle_from_the_leaving_atom": 80}], "other_changing_bonds": [{"atoms": "O7–H18", "length_ang": 1.058, "bond_order": 0.6}, {"atoms": "O9–H18", "length_ang": 1.454, "bond_order": 0.24}]}, "the products' complex"], "barrier_at_25_C_kJ_per_mol": {"ωB97M-V": 42.5, "PBE0-D3(BJ)": 43.7, "r²SCAN-D4": 39.3, "LC-ωPBE-D3(BJ)": 44.7, "ωB97M-V in C-PCM": 35.5}}, "a_third_path": {"mechanism": "binding first: the metal takes a new group, beside its waters or in place of one, and the bond breaks afterwards", "points": ["the reactants' complex", "saddle 1", "intermediate 1", {"point": "saddle 5", "what": "Between the two ends of its descents, Sn4–O10 forms and Sn4–O3 breaks.", "unstable_mode_per_cm": "70i", "that_mode_mostly_changes": ["O3–Sn4"], "free_energy_at_25_C_kJ_per_mol": {"ωB97M-V": -35.3, "PBE0-D3(BJ)": -35.0, "r²SCAN-D4": -53.7, "LC-ωPBE-D3(BJ)": -33.1, "ωB97M-V in C-PCM": -53.2}, "energy_without_thermal_terms_by_ωB97M-V_kJ_per_mol": -102.8, "centre": "Sn4", "centre's_charge": 1.1, "centre's_neighbours": [{"atoms": "Sn4–O3", "group": "OH(Sn), which leaves", "length_ang": 2.821, "bond_order": 0.14, "charge": -0.89, "hydrogen_bonds_accepted": 1}, {"atoms": "Sn4–O5", "group": "OH", "length_ang": 2.133, "bond_order": 0.56, "charge": -0.93, "hydrogen_bonds_accepted": 1, "angle_from_the_leaving_atom": 119}, {"atoms": "Sn4–O6", "group": "O(O)", "length_ang": 2.175, "bond_order": 0.49, "charge": -0.56, "hydrogen_bonds_accepted": 1, "angle_from_the_leaving_atom": 78}, {"atoms": "Sn4–O10", "group": "OH₂", "length_ang": 2.449, "bond_order": 0.28, "charge": -0.76, "hydrogen_bonds_accepted": 0, "angle_from_the_leaving_atom": 58}]}, "the products' complex"], "barrier_at_25_C_kJ_per_mol": {"ωB97M-V": 43.1, "PBE0-D3(BJ)": 45.2, "r²SCAN-D4": 42.0, "LC-ωPBE-D3(BJ)": 47.4, "ωB97M-V in C-PCM": 42.2}}, "other_saddles_or_held_points": {"about": "These are the structures' own B3LYP-D4 energies, with no thermal terms, above the reactants' complex. None is on the paths above.", "list": [{"between": ["intermediate 2", "a side reaction's product"], "is_a_saddle": true, "energy_kJ_per_mol": 36.3, "changing_bonds_ang": ["Sn–O 3.33", "Sn–O 3.25"]}, {"between": ["the reactants' complex", "intermediate 2"], "is_a_saddle": true, "energy_kJ_per_mol": 40.7, "changing_bonds_ang": ["O–H 1.19", "Sn–O 2.70", "O–H 1.25"]}]}, "starts_in_the_search": 9796, "series": ["M(OH)–OMOH, in which what changes is the element M", "Sn(OH)–OSnOH with each etchant"], "structures_ang": {"the separate cluster": ["O 0.228 0.685 1.716", "Sn 0.809 2.214 0.467", "O 0.469 1.234 -1.282", "Sn 0.005 -0.604 -1.969", "O -0.589 -1.250 -0.079", "H -0.844 -2.186 -0.047", "H -0.078 -0.093 1.194"], "the reactants' complex": ["O 0.056 1.451 -2.402", "Sn 1.922 1.086 -1.443", "O 1.262 -1.004 -1.176", "Sn -0.577 -2.173 -1.092", "O -0.694 -1.848 0.999", "O -1.547 1.240 0.877", "O -1.625 0.386 2.038", "O 1.595 -0.649 2.073", "O 0.986 1.528 0.428", "O -1.592 -0.196 -1.381", "H -0.975 0.454 -1.892", "H -1.048 -2.629 1.453", "H -0.546 1.399 0.749", "H 2.035 -1.593 -1.137", "H 0.842 -1.200 1.763", "H 1.469 0.175 1.547", "H 1.338 2.350 0.804", "H -1.315 -0.503 1.674", "H 0.143 1.448 -3.369", "H -1.729 0.277 -0.513"], "saddle 1": ["O -0.091 -2.112 0.629", "Sn -1.593 -1.938 -0.978", "O -0.217 -0.414 -1.673", "Sn 0.520 1.435 -0.717", "O 4.184 -0.451 0.025", "O 1.545 -0.330 0.687", "O 1.412 0.142 2.053", "O -1.924 1.888 -1.605", "O -2.567 -0.279 -0.088", "O -0.633 1.388 1.050", "H -0.444 -2.246 1.523", "H -2.279 2.696 -1.203", "H 0.741 -1.241 0.656", "H 0.371 -0.709 -2.388", "H -2.339 1.139 -1.096", "H 3.229 -0.408 0.281", "H 4.424 0.467 -0.170", "H -3.484 -0.479 0.156", "H -1.405 0.798 0.902", "H 0.549 0.654 1.956"], "intermediate 1": ["O 0.482 -1.891 -0.050", "Sn -1.464 -1.665 1.117", "O -1.208 0.469 0.915", "Sn 0.580 1.785 0.968", "O 0.503 1.619 -1.161", "O 1.861 0.026 1.008", "O 2.076 -0.326 2.406", "O 0.281 -0.716 -2.443", "O -0.256 -1.466 2.821", "O -2.205 1.520 -1.504", "H 0.379 -1.584 -0.997", "H 1.015 2.315 -1.603", "H 1.110 -1.200 0.353", "H -1.777 0.802 0.182", "H 1.061 -0.870 -2.997", "H 0.421 0.183 -2.030", "H -0.243 -2.273 3.359", "H 1.220 -0.809 2.635", "H -1.228 1.683 -1.538", "H -2.608 2.398 -1.442"], "saddle 2": ["O 0.643 -2.299 0.569", "Sn -1.500 -2.020 0.985", "O -1.090 -0.054 0.184", "Sn 0.478 1.495 0.432", "O 1.456 0.855 -1.332", "O 1.663 -0.273 1.388", "O 1.465 -0.296 2.823", "O -1.340 2.448 -1.372", "O -0.991 -1.170 2.860", "O -0.118 1.136 -3.431", "H 1.010 -3.105 0.966", "H 1.878 -0.014 -1.233", "H 1.243 -1.303 0.998", "H -1.827 0.307 -0.336", "H -1.238 3.407 -1.474", "H -1.015 2.056 -2.222", "H 0.509 -0.630 2.914", "H -1.194 -1.766 3.599", "H 0.528 0.929 -2.691", "H -0.561 0.297 -3.628"], "intermediate 2": ["O 0.710 -1.511 -0.189", "Sn -1.028 -1.677 1.119", "O -1.221 0.463 0.737", "Sn 0.198 2.078 1.012", "O 0.267 2.263 -1.069", "O 1.894 0.457 0.755", "O 2.386 -0.015 2.028", "O 0.027 -0.050 -2.429", "O 0.152 -1.055 2.773", "O -2.559 0.437 -1.682", "H 1.210 -2.337 -0.281", "H 0.811 3.014 -1.354", "H 1.486 -0.413 0.295", "H -1.767 0.569 -0.084", "H 0.286 -0.675 -1.711", "H 0.206 0.837 -2.019", "H 1.554 -0.461 2.423", "H 0.194 -1.731 3.467", "H -3.113 -0.358 -1.713", "H -1.692 0.166 -2.080"], "saddle 3": ["O -2.185 -1.478 -0.475", "Sn -0.695 -1.724 -1.984", "O -0.836 0.400 -2.191", "Sn -0.463 2.137 0.423", "O 0.652 1.849 2.182", "O 1.492 1.397 -1.935", "O 1.400 1.085 -0.527", "O 0.784 -0.901 2.253", "O 0.902 -1.339 -0.528", "O -1.456 0.279 1.176", "H -1.800 -0.421 0.483", "H 1.403 2.460 2.242", "H 0.579 1.063 -2.247", "H -1.409 0.659 -2.929", "H 0.985 0.065 2.295", "H 0.921 -1.143 1.308", "H 1.681 -1.871 -0.753", "H 1.260 0.019 -0.510", "H -2.398 -2.305 -0.016", "H -0.816 -0.232 1.732"], "the products' complex": ["O 0.647 -1.798 -0.214", "Sn -1.146 -2.115 1.158", "O -1.961 -0.306 0.418", "Sn 1.261 2.348 -0.225", "O 0.641 1.406 -1.997", "O 1.889 0.393 0.414", "O 1.989 0.441 1.867", "O -0.108 -1.038 -2.665", "O -0.165 -0.894 2.567", "O -0.822 1.933 0.602", "H 0.341 -1.632 -1.152", "H 0.677 2.014 -2.752", "H 1.149 -0.949 0.034", "H -2.453 -0.412 -0.411", "H 0.132 -0.086 -2.455", "H -1.073 -1.044 -2.751", "H 0.040 -1.393 3.373", "H 1.156 -0.053 2.155", "H -0.926 2.190 1.533", "H -1.268 0.995 0.504"], "saddle 4": ["O -1.892 -1.735 -0.604", "Sn -0.721 -1.375 -2.352", "O -0.791 0.753 -1.911", "Sn -0.281 1.932 0.299", "O 0.977 1.385 1.940", "O 1.703 1.465 -2.212", "O 1.731 1.043 -0.831", "O 0.243 -0.915 2.939", "O 0.994 -1.336 -1.063", "O -1.429 0.134 1.055", "H -1.670 -0.600 0.370", "H 1.872 1.749 1.862", "H 0.732 1.325 -2.412", "H -1.549 1.191 -2.331", "H -0.023 -0.805 3.864", "H 0.681 -0.050 2.681", "H 1.679 -1.949 -1.371", "H 1.528 0.007 -0.897", "H -2.827 -1.885 -0.816", "H -0.957 -0.332 1.792"], "saddle 5": ["O 0.283 -1.574 -0.202", "Sn -1.428 -1.818 1.284", "O -1.525 0.308 1.288", "Sn 0.327 2.151 0.223", "O 1.164 1.781 -1.703", "O 1.597 0.464 0.745", "O 1.701 0.362 2.193", "O -0.162 -0.322 -2.564", "O 0.057 -1.618 2.766", "O -1.649 1.423 -1.028", "H 0.047 -1.268 -1.117", "H 2.126 1.667 -1.644", "H 0.878 -0.837 0.161", "H -2.123 0.655 1.970", "H 0.465 0.441 -2.378", "H -0.023 -0.596 -3.482", "H 0.467 -2.462 3.011", "H 1.092 -0.408 2.417", "H -1.911 0.885 -0.229", "H -1.382 0.768 -1.711"]}, "run_times": ["search by a learned potential (OrbMol-v2) plus a model of solvation, 5 runs (13 to 20 atoms): 121 to 1,179 s each on 16 vCPUs (AMD EPYC, Intel Xeon).", "convergence of saddles, with the descents to their ends, by B3LYP-D4 in C-PCM water, in PySCF, 11 runs (20 atoms): 238 to 867 s each on 8 vCPUs (AMD EPYC, Intel Xeon).", "relaxation of the lowest candidates by B3LYP-D4 in C-PCM water, in PySCF, 6 runs (20 atoms): 82 to 449 s each on 8 vCPUs (AMD EPYC, Intel Xeon).", "vibrations by B3LYP-D4 in C-PCM water, in PySCF, 9 runs (20 atoms): 495 to 616 s each on 16 vCPUs (AMD EPYC, Intel Xeon).", "def2-TZVPD single points in PySCF, in four functionals in SMD water, and in ωB97M-V also in C-PCM and a vacuum, 17 runs (4 to 20 atoms): 22 to 783 s each on 4 vCPUs (AMD EPYC, Intel Xeon).", "search by a learned potential (OrbMol-v2) plus a model of solvation, 4 runs (4 to 7 atoms): 60 to 157 s each on 4 vCPUs (AMD EPYC).", "relaxation of the lowest candidates by B3LYP-D4 in C-PCM water, in PySCF, 5 runs (4 to 13 atoms): 19 to 130 s each on 4 vCPUs (AMD EPYC, Intel Xeon).", "vibrations by B3LYP-D4 in C-PCM water, in PySCF, 5 runs (4 to 13 atoms): 13 to 184 s each on 4 vCPUs (AMD EPYC, Intel Xeon)."]}